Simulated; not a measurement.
{"formula": "Ru2MnGa", "space_group": "Fm-3m", "property": "a structure, formation energy and energy above competing phases from up to four learned potentials", "method": {"name": "a look by learned potentials, starting from the crystal as relaxed in r²SCAN", "program": "UPET 0.3.1; MACE 0.3.16; ASE 3.30", "run_in": "the learned potential PET-OMATPES", "as_run": ["Learned potentials relaxed the crystal again, with its symmetry kept, so the structure and all values here come from their relaxations and not from DFT's. They give no moments and no gap. This is PET-OMATPES's structure."], "in_general": "Up to four learned potentials, and not DFT, relax the crystal, its elements and its likeliest competing phases: PET-MAD 1.6 and PET-OMATPES, which learned r²SCAN, and PET-OMat and MACE-MPA-0, which learned PBE. The first that suits it gives the values. None has dispersion or tells magnetic orders apart. For nine in ten dense, nonmagnetic crystals, volume was within 1% of r²SCAN's, and energy above competing phases within 25 meV per atom. ASE relaxes each structure, and our own scripts compare their energies. A gas is taken as a solid, with a fixed correction to r²SCAN's gas in the potentials that learned that functional.", "caveats": ["In our tests against r²SCAN, PET-OMATPES's formation energies were typically 0.05 eV too low for each Mn (with a scatter of 0.07)."]}, "notes": ["potential | learned from | space group | volume (Å³ per atom) | formation energy (eV per atom) | height above the lowest mixture (meV per atom)", "In our tests against r²SCAN, PET-OMATPES's formation energies were typically 0.05 eV too low for each Mn (with a scatter of 0.07).", "Fixed settings of the potentials' relaxations of a crystal and its competing phases, unless a run says otherwise: BFGS moves the atoms and the cell together, in steps of up to 0.15 Å, until the forces are under 0.003 eV/Å or ten energies in a row lie within 0.04 meV per atom. It stops after 300 steps, or fewer in a cell of over 20 atoms, and has then settled only if its energy moved by under 2 meV per atom in the last fifth of those steps."], "caution": "Some of these results are doubtful; see the notes after them.", "values": {"volume_in_a_learned_potential_at_its_own_relaxed_structure_in_Å³_per_atom": 13.26, "formation_energy_in_a_learned_potential_at_its_own_relaxed_structures_in_eV_per_atom": -0.354, "energy_above_competing_phases_in_a_learned_potential_at_its_own_relaxed_structures_in_meV_per_atom": -60}, "structure": {"cell": {"a": 5.958}, "sites": [["Ru", "8c", 0.25, 0.25, 0.25], ["Mn", "4a", 0, 0, 0], ["Ga", "4b", 0.5, 0.5, 0.5]], "relaxed_in": "r²SCAN", "starting_structure": "a calculated one from the Materials Cloud three-dimensional crystals database, as copied in the data set Massive Atomic Diversity"}, "notes_on_the_results": {"notes": ["Learned potentials relaxed the crystal again, with its symmetry kept, so the structure and all values here come from their relaxations and not from DFT's. They give no moments and no gap. This is PET-OMATPES's structure.", "Relaxed Ru₂MnGa: space group Fm-3m, 4 atoms in the primitive cell, 13.26 Å³ per atom, 10.23 g/cm³", "{\"group\": \"Fm-3m\", \"cell\": {\"a\": 5.964}, \"sites\": [[\"Ru\", \"8c\", 0.25, 0.25, 0.25], [\"Mn\", \"4a\", 0, 0, 0], [\"Ga\", \"4b\", 0.5, 0.5, 0.5]]}", "Neighbours: Ru has 4 Mn at 2.58 Å, 4 Ga at 2.58 Å and 6 Ru at 2.98 Å. Mn has 8 Ru at 2.58 Å and 6 Ga at 2.98 Å. Ga has 8 Ru at 2.58 Å and 6 Mn at 2.98 Å.", "PET-OMATPES | r²SCAN | Fm-3m | 13.26 | −0.354 | −60", "PET-OMat | PBE | Fm-3m | 13.43 | −0.226 | −62", "MACE-MPA-0 | PBE | Fm-3m | 13.70 | −0.251 | −64", "Each potential's energies are on its own scale. It relaxed the elements too, and the listed phases that were likeliest to compete: 5 compounds of other formulas. In PET-OMATPES the energy above these competing phases is −60 meV per atom, which is the height above the mixture.", "PET-MAD is left out, since it learned from calculations without spin. Given the above, the following numbers count as no result, and can be far off. PET-MAD gave a volume of 12.85 Å³ per atom, a formation energy of −0.043 eV per atom and a height of 92 meV per atom above the lowest mixture.", "In PET-OMATPES, the lowest mixture is 67% MnRu₄Ga₃ (from Alexandria, space group I4/mmm) and 33% MnRu (structure by analogy, space group Pm-3m), by atoms. In PET-OMat and MACE-MPA-0, it is 67% MnRu₄Ga₃ (from Alexandria, space group I4/mmm), 17% elemental Mn (space group I-43m) and 17% elemental Ru (space group P6_3/mmc), by atoms. In PET-MAD, it is 60% MnRu₆Ga₅ (from Alexandria, space group Cmmm), 20% elemental Mn (space group I-43m) and 20% elemental Ru (space group P6_3/mmc), by atoms.", "Relaxing the crystal took 2 steps in PET-OMATPES (from PET-OMat's result), 2 steps in PET-OMat and 3 steps in MACE-MPA-0."]}, "run_times": {"this_calculation": ["The learned potentials MACE-MPA-0, PET-MAD, PET-OMat and PET-OMATPES, relaxation in each, 11 runs: from 19 s (4 atoms) to 30 s (12 atoms) on 4 vCPUs, summing to 4.5 min."]}}